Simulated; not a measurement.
{"formula": "ZnF2", "space_group": "P4_2/mnm", "property": "point defect", "of": {"defect": "F vacancy"}, "method": {"name": "HSE06 supercell at one k-point, with the atoms held where r²SCAN left them after a search in PBEsol, and corrected for its size", "program": "VASP 6.6.1, with our DFT code for the band gap and the permittivities, and pydefect 0.10.1 for the correction", "known_error": "Seven anion vacancies' levels were 0.5 eV from measured ones on average."}, "notes": ["Charges from +1 to −1 were calculated, in a supercell of 78 atoms whose images lie 9.9 Å apart. There, at one mean-value k-point, away from Γ, VASP relaxed seven defect structures with PBEsol, and then, with r²SCAN, the best at each charge that the defect held. A relaxation stops, often at its first step in the second functional, once it is predicted to gain under 4 meV more in the first or 8 meV in the second, and that gain is counted. One that runs out of steps may have up to 50 meV left. The size correction (after Kumagai and Oba) uses a static permittivity of 6.4 to 8.1 by axis.", "The remaining notes are on the crystal's structure and ground state.", "The gap of a halide in r²SCAN is typically 25 to 35% too narrow, by our tests."], "caution": "Some of these results are doubtful; see the notes after them.", "values": {"host_band_gap_eV": 6.15, "stable_charges": [1, -1], "transition_levels": [{"charges": "+1/-1", "above_valence_band_eV": 4.94, "below_conduction_band_eV": 1.21}]}, "structure": {"cell": {"a": 4.703, "c": 3.127}, "sites": [["Zn", "2a", 0, 0, 0], ["F", "4f", 0.3032, 0.3032, 0]], "relaxed_in": "r²SCAN", "starting_structure": "a measured one from the Crystallography Open Database"}, "ground_state": {"method": "r²SCAN", "program": "our DFT code", "energy_above_hull_meV_per_atom": 0, "magnetic_order": "none"}, "notes_on_the_results": {"notes": ["VASP then ran HSE06 on three of the defect's structures and on the perfect cell, with the atoms held. Those are the states that were stable in r²SCAN or might become so, and the hybrid hasn't tested any other charge. The valence-band top is the perfect cell's highest level, moved by r²SCAN's step from its k-point to the true top, and the gap of 6.2 eV is HSE06's by our DFT code.", "As the Fermi level rises through the gap, the defect's charge goes from +1 to −1. (+1/−1) lies 4.94 eV above the valence-band top and 1.21 eV below the conduction-band bottom. It takes more than one electron at once (negative U), and there the charge 0 lies 0.43 eV higher.", "Counting from the valence-band top, the study from r²SCAN's energies, in the same gap, has (+1/−1) at 4.86 eV.", "At a charge of +1, its 3 nearest Zn (at first 2.03 Å away) move about 0.2 Å outwards. At a charge of −1, its 3 nearest Zn (at first 2.03 Å away) move by 0.4 to 0.9 Å inwards.", "HSE06 often makes so wide a gap too narrow, by a few tenths of an eV or, in the widest, by over 2 eV, so levels may lie further from one edge or both than is given, and one just inside the true gap may be missed."]}, "run_times": {"this_property": ["Our DFT code, r²SCAN single point (6 atoms, 128 k-points): 5 s on 4 vCPUs (AMD EPYC).", "Our DFT code, HSE06 single point with band energies (6 atoms, 64 k-points, bands at 2 k-points): 11 s on 16 vCPUs (AMD EPYC).", "Our DFT code, r²SCAN single point with band energies (6 atoms, 250 k-points, bands at 4 k-points): 6 s on 4 vCPUs (AMD EPYC).", "Our DFT code, r²SCAN DFPT Γ-point phonons, permittivity and Born charges with their ground state (6 atoms, 128 k-points, further k-points of its own for the field's response): 23 s on 4 vCPUs (AMD EPYC).", "pydefect, finite-size charge corrections, 8 runs: 2 to 4 s each on 4 vCPUs, summing to 24 s.", "Its runs, timed or not, include those on the perfect crystal, and the semilocal search for the defect's structures."]}}